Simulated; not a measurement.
{"formula": "Ag3HfF8", "space_group": "Pm-3m", "property": "band gap", "method": {"name": "HSE06, without phonons or spin–orbit coupling", "program": "dft", "known_error": "In our tests HSE06 and r²SCAN disagreed on which magnets are half-metals, as on Co₂MnSi and Co₂FeSi, and we have no test of one spin's gap against measurement."}, "notes": ["HSE06 exaggerates a metal's splitting of the spins, and can make a half-metal of one that really has no such gap, or no moments.", "The calculation keeps the crystal's symmetry, so it could miss a gap that needs orbitals or charges to order, or atoms to pair.", "The remaining notes are on the crystal's structure and ground state.", "Without a U, r²SCAN can turn an insulating oxide or halide with moments into a metal.", "r²SCAN can give a metal moments that are too large, or that the real one lacks, and can choose the wrong order."], "caution": "The crystal's structure or ground state is in some doubt; see the notes after the results.", "values": {"band_gap_eV": 0.0, "gap_of_one_spin_eV": 4.99, "sizes_of_the_largest_moments_within_atomic_spheres_μB": {"Ag": 0.26}}, "structure": {"cell": {"a": 5.439}, "sites": [["Ag", "3c", 0, 0.5, 0.5], ["Hf", "1a", 0, 0, 0], ["F", "8g", 0.2258, 0.2258, 0.2258]], "relaxed_in": "r²SCAN", "starting_structure": "a calculated one from the Alexandria database"}, "ground_state": {"method": "r²SCAN", "program": "dft", "energy_above_hull_meV_per_atom": 63, "band_gap_eV": 0.0, "band_gap_with_spin_orbit_eV": 0.0, "magnetic_order": "ferromagnetic"}, "notes_on_the_results": {"notes": ["It is a half-metal in HSE06: the majority spin has a gap of 4.99 eV, with the Fermi level about 0.9 eV above the gap's lower edge.", "In r²SCAN it is a half-metal too.", "The remaining notes are on the crystal's structure and ground state.", "The Ag ions lie on a symmetry axis and, by a rough count from the net moment, may have their d level partly filled. Uniform strains that split it led to no clearly lower state, but no run started from a Jahn–Teller distortion that alternates from ion to ion. So r²SCAN could have missed a gap that needs such a distortion, or an order of the orbitals or charges.", "The ground state's Fermi level lies about 0.1 eV below a gap of about 3.1 eV, with 1 hole between them for every 12 atoms."]}, "run_times": {"this_property": ["HSE06 single point with band energies (12 atoms, 5×5×5 k-mesh, bands at 8 k-points, spin-polarised): 3.5 min on 16 vCPUs (AMD EPYC).", "PBEsol+U single point (12 atoms, 3×3×3 k-mesh, spin-polarised): 6 s on 4 vCPUs (AMD EPYC).", "HSE06 single point (12 atoms, 5×5×5 k-mesh, spin-polarised): 40 s on 16 vCPUs (AMD EPYC).", "Together these used 67 vCPU-minutes."]}}